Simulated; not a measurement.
{"fragment": "CH3", "formula": "CH3", "covered_by": "CH3*, 6 in the cell, or 5.3 a nm²", "face": "Mo(110)", "about": "Part of a network of reactions for the thermal atomic layer deposition of Mo on itself. The slab was cut from the crystal at rev-vdW-DF2's lattice (a = 3.149 Å), and is 6.7 Å thick, with its lowest 50% of atoms held. In rev-vdW-DF2's tests of this slab with Cl, CO and an adatom, a finer k-mesh than the energies' moved an energy of adsorption by up to 0.03 eV (1.5%), a wider cell (where the site was the same) by 0.02 eV (0.8%), and more held layers by 0.02 eV (0.9%), where the percentages are of those energies' mean size. ", "method": "Plane-wave PAW DFT in our DFT code. rev-vdW-DF2 made the structures and vibrations, from starts that learned potentials proposed, and r²SCAN+rVV10, optB88-vdW and RPBE are single points on those structures. optB88-vdW is close kin to rev-vdW-DF2, so their agreement shows little. RPBE has no dispersion, so it binds large fragments too weakly, to the slab and to each other. A star marks what is adsorbed. Energies are electronic, with no zero-point energy unless they say so. PET-MAD ran with D3 dispersion. The slab is Mo64, with its lowest 32 atoms held, in a cell of 1.12 nm² by 22.5 Å, with a dipole correction. Its k-mesh is 2×2 shifted for structures and 3×3 for energies, which are extrapolated from a Gaussian smearing of 0.2 eV. Each energy had a search for lower electronic states. rev-vdW-DF2's also tested for a magnet, and the other methods have spin only where it found one. In a bond or a structure the slab's atoms are marked (s) and the layer's (l), and z is from the slab's highest atom under the layer alone. Atoms count as bonded within 1.22 times the sum of their covalent radii plus 0.1 Å, and hollows of different stacking aren't told apart. Wavenumbers are with the slab held still, so by the reduced mass the stretch of a bond to one of its atoms is too low, by up to about half where that atom is much the lighter. The layer is held still too, so the stretch of a heavy atom's bond to one of its light atoms can be several times too low. The layer's copies are spectators, and whatever the equation names is added to them. Every structure has that same count, which stay whole on the slab but are arranged anew, and its energy is taken against the layer alone, as its own search arranged it, which needn't be the lowest way. What is added can squeeze the spectators into the rest of a small cell, which can cost more than on a wide face at this coverage. Only a metal atom that is added, bare or in a complex, may bond to spectators, and not if one of its ligands is their like. Any other bond to one counts as another species, and so as another step. Whether such a layer would form, or last at a process's temperature, isn't tested here.", "the_layer_alone_in_rev-vdW-DF2": {"copies_by_their_bonds": {"C to 3 Mo": 4, "C to 3 Mo; H to 1 Mo": 2}}, "known_errors": ["Against 9 binding energies of H, O and small molecules on Ru, Rh and Ir, derived from measurements, the mean absolute error was 0.33 eV (29% of the mean size) in rev-vdW-DF2, 0.49 (43%) in r²SCAN+rVV10, 0.33 (29%) in optB88-vdW and 0.29 (25%) in RPBE. In rev-vdW-DF2, all of them were too strong. RPBE's error is mostly that of NH₃ and two alkanes, which it binds too weakly or not at all. In rev-vdW-DF2, 7 differences between them of over 0.2 eV (0.61 on average) were 25% off, and 100% had the right sign. So rev-vdW-DF2 missed our pass mark (0.2 eV and 25%, with differences under 50% off and 85% right in sign). Trends between faces are barely tested. No measured case had a halogen, a precursor or a large ligand, or was on Mo or a compound.", "That check is of clean faces. Among spectators only two values were checked, water's binding among O on Ru and CO's barrier to burning among O on Rh (with 0.44 of a layer, against the measured 0.5), and the mean absolute error was 0.18 eV (20% of the mean size) in rev-vdW-DF2, 0.33 (37%) in r²SCAN+rVV10, 0.18 (21%) in optB88-vdW and 0.27 (30%) in RPBE. These are too few for a pass.", "A lower arrangement may exist. A fragment that is no step's reactant has seldom had such a start.", "Of 161 random states and tops on covered faces, a search twice as long from another seed found one lower by over 0.1 eV for 29 (18%), by 1.12 eV at most, and only a higher one for 25. It found one for 1 of the 2 that had none.", "In 14 random cases with no spin in the narrower cells, VASP's r²SCAN+rVV10 gave the saddles' heights over their two ends within 0.008 eV of this program's on average (1.0% of their mean size), and 0.04 eV at worst."], "search": "The learned potential PET-MAD relaxed 72 starts, and then 32 changes to the lowest. Some were set aside, as a spectator rose out of contact with the slab (5 starts). Another learned potential relaxed the lowest again. DFT relaxed 5 of the proposed structures.", "reaction": "CH3(g) → CH3*", "its_energy_eV": {"covered": {"rev-vdW-DF2": -1.93, "r²SCAN+rVV10": -1.81, "optB88-vdW": -1.95, "RPBE": -1.32, "range": "0.63 eV, 36% of their mean size (0.14 eV without RPBE)", "signs": "agree"}, "clean": {"rev-vdW-DF2": -2.68, "r²SCAN+rVV10": -2.65, "optB88-vdW": -2.58, "RPBE": -2.04}}, "rise_from_the_clean_face_eV": {"rev-vdW-DF2": 0.75, "r²SCAN+rVV10": 0.84, "optB88-vdW": 0.63, "RPBE": 0.73, "range": "0.21 eV, 28% of their mean size (0.21 eV without RPBE)", "signs": "agree"}, "in_rev-vdW-DF2": {"bonded": "C to 3 Mo", "bonded_on_the_clean_face": "C to 3 Mo", "bonds_to_the_slab_Å": {"C1–Mo(s)": [2.29, 2.45, 2.46]}, "own_bonds_Å": {"C1–H2": 1.13, "C1–H3": 1.11, "C1–H4": 1.13}, "bader_charge_e": -0.55, "bader_charges_e": {"C1": -0.52, "H2": -0.03, "H3": 0.02, "H4": -0.03}, "work_function_eV": {"the_layer_alone": 3.56, "with_it": 3.62}, "wavenumbers_cm-1": "220 239 370 409 453 592 1216 1246 1329 2615 2639 2838", "to_the_nearest_spectators_Å": ["H2–H(l) 2.78", "H3–H(l) 2.97", "H2–H(l) 3.43"], "structure_Å": "C1 0.00 0.00 1.66; H2 1.00 0.39 2.02; H3 -0.75 0.54 2.28; H4 -0.03 -1.07 2.02; Mo(s) -0.22 -1.73 -0.08; Mo(s) -1.19 0.86 -0.10; Mo(s) 1.51 0.83 -0.09; H(l) 2.64 -1.85 2.05; H(l) -3.09 -1.30 2.19; H(l) 4.29 1.38 2.02"}, "run_times": ["a search for a fragment's layers with the learned potential PET-MAD (128 atoms): 2,259 s on 16 vCPUs (AMD EPYC).", "anneals by molecular dynamics, and relaxations with a learned potential, and not DFT (88 atoms): 105 s on one shared H100.", "relaxations with a learned potential, and not DFT, 2 runs (88 to 92 atoms): 1 to 2 s each on one shared H100.", "rev-vdW-DF2 relaxation of a slab in our DFT code, 9 runs (88 to 92 atoms): 54 to 142 s each on 16 vCPUs (AMD EPYC, Intel Xeon).", "rev-vdW-DF2 single point on a slab in our DFT code, with a search for lower electronic states, 4 runs (88 to 92 atoms): 33 to 342 s each on 16 vCPUs (AMD EPYC).", "a search for a fragment's poses with the learned potential PET-MAD (68 atoms): 51 s on 16 vCPUs (AMD EPYC).", "a search for a fragment's poses among spectators with the learned potential PET-MAD (92 atoms): 441 s on 16 vCPUs (Intel Xeon).", "r²SCAN+rVV10 single point on a slab in our DFT code, with a search for lower electronic states, 2 runs (88 to 92 atoms): 183 to 522 s each on 16 vCPUs (AMD EPYC, Intel Xeon).", "optB88-vdW single point on a slab in our DFT code, with a search for lower electronic states, 2 runs (88 to 92 atoms): 44 to 68 s each on 16 vCPUs (AMD EPYC, Intel Xeon).", "RPBE single point on a slab in our DFT code, with a search for lower electronic states, 2 runs (88 to 92 atoms): 79 to 95 s each on 16 vCPUs (Intel Xeon).", "rev-vdW-DF2 force constants of an adsorbate by finite differences in our DFT code (92 atoms): 503 s on 16 vCPUs (Intel Xeon)."]}